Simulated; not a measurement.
{"material": "amorphous Mg₀.₆Al₀.₄O₁.₂ on monolayer MoS₂", "family": "amorphous insulators on monolayer channels", "design": {"channel": "MoS2", "host": "Mg", "guest": "Al", "share": 0.4, "nitrogen": 0}, "what": "one cell of amorphous Mg₀.₆Al₀.₄O₁.₂", "formula": "Al24Mg36O72", "method": "Quenched from the melt with the learned potential PET-MAD, which also gave the vibrations, and relaxed with its cell in r²SCAN (our DFT code). The gap with vibrations is from one snapshot, so its difference from the gap at rest is noisy. A gap is at Γ. It passes over one filled level for every 20 anions, and up to as many empty ones that are spread over fewer than ten atoms. The optical permittivity is from r²SCAN in VASP.", "check_against_measurements": {"summary": "This method failed its check, against 20 barriers for holes by photoemission on MoS₂ and WS₂ of one or more layers. A change of insulator was 1.31 eV off (root mean square), where 0.5 was allowed and predicting no change gives 1.28. The values were 1.0 eV off, and the worst, one each of TiO₂ and ZnO, 2.5 eV. Three changes of channel on silica were 0.95 eV off, against 0.57. Six conduction edges by internal photoemission were from 0.4 eV too low to 1.4 eV too high. These figures are from before hydrogen was tethered to the anions in the melt. The channel's gap, which the barrier for electrons subtracts, is unchecked, as are the density, the permittivity and the bonds.", "properties": {}}, "caveats": ["By our own rule, a cell is partly crystallised if its cations' strongest Bragg peak is over half a perfect crystal's. Glassy ones have 0.15 to 0.4 of it, and some lie between.", "The hybrid's gaps of these glasses can miss those of real films by about 2 eV either way. Silica's is 9.9 eV against a measured 8.9 (Afanas'ev and Stesmans, 2000)."], "quench_ps": 14.4, "partly_crystallised": false, "density_g_cm3": 2.884, "optical_permittivity_zz": 2.763, "gap_ev": {"r2scan": 3.668, "hse06": 4.655, "dielectric_dependent_pbe0": 6.46, "dielectric_dependent_pbe0_with_vibrations": 6.039}, "cations": {"Al": {"anions_around": 4.125, "median_bond_angstrom": 1.763}, "Mg": {"anions_around": 4.5, "median_bond_angstrom": 2.038}}, "largest_force_left_ev_angstrom": 0.034, "structure_from_learned_potential": {"lattice_angstrom": [[11.581, 0.0, 0.0], [0.0, 11.581, 0.0], [0.0, 0.0, 11.581]], "sites_fractional": [["O", 0.3162, 0.6963, 0.9304], ["O", 0.5829, 0.7394, 0.8279], ["O", 0.8486, 0.4544, 0.0153], ["Al", 0.2572, 0.378, 0.5252], ["Al", 0.5199, 0.7706, 0.6962], ["Mg", 0.8071, 0.29, 0.9893], ["O", 0.0186, 0.0198, 0.1763], ["O", 0.5767, 0.8225, 0.3163], ["Al", 0.7019, 0.9026, 0.3544], ["O", 0.6739, 0.4301, 0.5826], ["Al", 0.0626, 0.885, 0.6926], ["Mg", 0.6628, 0.1707, 0.3319], ["O", 0.6929, 0.1688, 0.0039], ["Al", 0.1828, 0.3561, 0.9119], ["Mg", 0.9468, 0.764, 0.4619], ["O", 0.293, 0.9244, 0.0031], ["Mg", 0.2036, 0.3011, 0.2205], ["Mg", 0.0816, 0.5301, 0.7282], ["O", 0.2116, 0.0416, 0.3887], ["Al", 0.7231, 0.8025, 0.5937], ["Mg", 0.9098, 0.0861, 0.619], ["Mg", 0.4753, 0.7573, 0.9576], ["O", 0.7558, 0.1343, 0.6622], ["Mg", 0.4052, 0.623, 0.4997], ["O", 0.541, 0.4944, 0.7723], ["O", 0.793, 0.7289, 0.0096], ["Al", 0.3182, 0.1203, 0.4746], ["O", 0.3816, 0.956, 0.2238], ["O", 0.3771, 0.8013, 0.7214], ["O", 0.1275, 0.4347, 0.5833], ["O", 0.7892, 0.8323, 0.7295], ["O", 0.3585, 0.7821, 0.4623], ["O", 0.1959, 0.6055, 0.3371], ["O", 0.5873, 0.8692, 0.5965], ["O", 0.7886, 0.8309, 0.4598], ["Mg", 0.5983, 0.0598, 0.6243], ["O", 0.7717, 0.4503, 0.3329], ["Mg", 0.4436, 0.4544, 0.0757], ["Mg", 0.0127, 0.4504, 0.059], ["Mg", 0.5419, 0.907, 0.1619], ["Mg", 0.4831, 0.8954, 0.4471], ["O", 0.7606, 0.6433, 0.6274], ["Al", 0.8632, 0.566, 0.2938], ["Mg", 0.1082, 0.141, 0.7702], ["O", 0.2969, 0.4604, 0.9218], ["O", 0.057, 0.419, 0.8574], ["O", 0.1594, 0.8334, 0.8003], ["O", 0.8117, 0.1764, 0.2586], ["O", 0.0408, 0.2401, 0.2433], ["Al", 0.6294, 0.5532, 0.6643], ["O", 0.6374, 0.0265, 0.4152], ["Mg", 0.2256, 0.7686, 0.3686], ["Mg", 0.7636, 0.3036, 0.6695], ["O", 0.0799, 0.8385, 0.4017], ["Mg", 0.3233, 0.9428, 0.658], ["Mg", 0.5228, 0.6735, 0.2425], ["O", 0.3036, 0.5578, 0.1383], ["O", 0.1892, 0.8083, 0.1913], ["Mg", 0.5844, 0.346, 0.8318], ["O", 0.352, 0.0347, 0.7992], ["O", 0.5537, 0.1898, 0.1966], ["Al", 0.1659, 0.9173, 0.9279], ["O", 0.9892, 0.7675, 0.63], ["O", 0.9325, 0.1714, 0.0201], ["Al", 0.0039, 0.3433, 0.5887], ["O", 0.954, 0.3616, 0.4483], ["O", 0.1321, 0.3209, 0.0542], ["O", 0.7549, 0.9146, 0.2051], ["Mg", 0.7011, 0.8539, 0.8885], ["Al", 0.0625, 0.168, 0.1055], ["O", 0.1237, 0.0638, 0.9263], ["O", 0.2225, 0.1384, 0.1396], ["Al", 0.3224, 0.8497, 0.1303], ["Mg", 0.9556, 0.1054, 0.3124], ["O", 0.4432, 0.7608, 0.1256], ["Mg", 0.726, 0.0976, 0.8416], ["O", 0.0147, 0.2133, 0.6554], ["Mg", 0.729, 0.5674, 0.0716], ["O", 0.5327, 0.6506, 0.6025], ["Mg", 0.8253, 0.4859, 0.5104], ["O", 0.523, 0.2487, 0.6941], ["Al", 0.0546, 0.8769, 0.1523], ["Al", 0.2685, 0.7269, 0.7901], ["Al", 0.4813, 0.0094, 0.89], ["O", 0.2859, 0.2328, 0.5683], ["O", 0.5794, 0.5355, 0.1496], ["O", 0.9418, 0.6223, 0.8161], ["O", 0.9883, 0.5005, 0.2287], ["Mg", 0.8866, 0.451, 0.8364], ["O", 0.4158, 0.0309, 0.5449], ["O", 0.4485, 0.1257, 0.9824], ["O", 0.9689, 0.0429, 0.466], ["Al", 0.3136, 0.5072, 0.2859], ["Mg", 0.2831, 0.1165, 0.9666], ["O", 0.374, 0.3681, 0.2093], ["Al", 0.4586, 0.2682, 0.2818], ["Mg", 0.8971, 0.3273, 0.2933], ["O", 0.0967, 0.6027, 0.0295], ["O", 0.9292, 0.6027, 0.4266], ["Mg", 0.5213, 0.3529, 0.5591], ["Mg", 0.7991, 0.0708, 0.101], ["O", 0.2292, 0.3942, 0.3731], ["Mg", 0.3717, 0.4989, 0.7529], ["O", 0.533, 0.3461, 0.9895], ["O", 0.5546, 0.3133, 0.3898], ["O", 0.2402, 0.2416, 0.8321], ["O", 0.5922, 0.0127, 0.7896], ["O", 0.3607, 0.1722, 0.338], ["O", 0.765, 0.6571, 0.2252], ["O", 0.4489, 0.5568, 0.3477], ["O", 0.0421, 0.8615, 0.9967], ["Al", 0.555, 0.2095, 0.0459], ["Al", 0.2868, 0.0661, 0.2544], ["Al", 0.8751, 0.7081, 0.7148], ["O", 0.2336, 0.5992, 0.7277], ["Mg", 0.0735, 0.4911, 0.4006], ["O", 0.9874, 0.0008, 0.752], ["O", 0.8007, 0.9793, 0.9466], ["Mg", 0.9656, 0.7034, 0.9683], ["O", 0.7565, 0.3294, 0.832], ["O", 0.3777, 0.4558, 0.5753], ["O", 0.9004, 0.4297, 0.6616], ["O", 0.5474, 0.9095, 0.9892], ["O", 0.9622, 0.762, 0.1848], ["Al", 0.8134, 0.7808, 0.1521], ["Al", 0.1001, 0.9716, 0.4641], ["O", 0.1623, 0.9589, 0.6032], ["Mg", 0.3682, 0.1916, 0.7268], ["Al", 0.2462, 0.5823, 0.0019], ["Mg", 0.0996, 0.6429, 0.1981], ["Mg", 0.9567, 0.0159, 0.9242], ["Mg", 0.6047, 0.4619, 0.308]]}, "structure_after_r2scan": {"lattice_angstrom": [[11.526, 0.144, -0.045], [0.144, 11.93, -0.044], [-0.045, -0.044, 11.202]], "sites_fractional": [["O", 0.32, 0.6907, 0.9291], ["O", 0.5928, 0.7361, 0.8194], ["O", 0.8508, 0.4524, 0.0198], ["Al", 0.2559, 0.3756, 0.5285], ["Al", 0.5165, 0.7687, 0.69], ["Mg", 0.811, 0.2884, 0.9901], ["O", 0.0257, 0.0145, 0.1913], ["O", 0.5784, 0.8266, 0.3157], ["Al", 0.7018, 0.9053, 0.3546], ["O", 0.6683, 0.4382, 0.5837], ["Al", 0.0599, 0.8837, 0.6904], ["Mg", 0.6648, 0.1709, 0.3366], ["O", 0.6916, 0.174, 0.9964], ["Al", 0.1877, 0.3594, 0.9138], ["Mg", 0.9506, 0.7644, 0.4445], ["O", 0.2924, 0.9183, 0.0052], ["Mg", 0.1991, 0.2998, 0.2194], ["Mg", 0.0917, 0.535, 0.7326], ["O", 0.2113, 0.0492, 0.3895], ["Al", 0.7249, 0.7994, 0.5897], ["Mg", 0.9093, 0.0918, 0.6214], ["Mg", 0.4784, 0.755, 0.9488], ["O", 0.7519, 0.1408, 0.6581], ["Mg", 0.3887, 0.6206, 0.5025], ["O", 0.5454, 0.5046, 0.7876], ["O", 0.7979, 0.7301, 0.0057], ["Al", 0.3195, 0.124, 0.4753], ["O", 0.3798, 0.9502, 0.2306], ["O", 0.38, 0.8127, 0.7355], ["O", 0.1263, 0.4315, 0.5908], ["O", 0.7969, 0.83, 0.7261], ["O", 0.3536, 0.7819, 0.4706], ["O", 0.1999, 0.604, 0.3526], ["O", 0.5853, 0.8586, 0.5866], ["O", 0.7927, 0.8306, 0.4552], ["Mg", 0.6043, 0.0479, 0.604], ["O", 0.7735, 0.4555, 0.3286], ["Mg", 0.4436, 0.4558, 0.0751], ["Mg", 0.0183, 0.4572, 0.0548], ["Mg", 0.543, 0.9038, 0.156], ["Mg", 0.4713, 0.8893, 0.4382], ["O", 0.757, 0.6454, 0.624], ["Al", 0.865, 0.5681, 0.2917], ["Mg", 0.103, 0.142, 0.782], ["O", 0.2972, 0.4644, 0.9094], ["O", 0.0591, 0.4212, 0.8562], ["O", 0.1508, 0.8311, 0.8084], ["O", 0.8094, 0.1819, 0.2564], ["O", 0.0389, 0.2353, 0.2369], ["Al", 0.6268, 0.5596, 0.6708], ["O", 0.6467, 0.0297, 0.4208], ["Mg", 0.2229, 0.7651, 0.3726], ["Mg", 0.7591, 0.3072, 0.669], ["O", 0.0761, 0.8526, 0.3748], ["Mg", 0.3245, 0.9449, 0.6543], ["Mg", 0.5313, 0.6721, 0.244], ["O", 0.2982, 0.557, 0.1409], ["O", 0.1954, 0.7945, 0.1927], ["Mg", 0.5846, 0.3549, 0.8379], ["O", 0.3469, 0.0401, 0.7957], ["O", 0.5544, 0.183, 0.1979], ["Al", 0.1572, 0.9123, 0.9426], ["O", 0.9932, 0.7685, 0.6201], ["O", 0.9316, 0.1626, 0.0194], ["Al", 0.0032, 0.3432, 0.5933], ["O", 0.9581, 0.3609, 0.4457], ["O", 0.1468, 0.3463, 0.0618], ["O", 0.7545, 0.9137, 0.2018], ["Mg", 0.7049, 0.8509, 0.8847], ["Al", 0.0619, 0.1438, 0.1076], ["O", 0.1182, 0.0577, 0.9393], ["O", 0.223, 0.1383, 0.1355], ["Al", 0.3249, 0.8427, 0.1333], ["Mg", 0.9532, 0.1141, 0.3164], ["O", 0.4506, 0.76, 0.1239], ["Mg", 0.7173, 0.0962, 0.835], ["O", 0.0123, 0.2151, 0.6609], ["Mg", 0.7297, 0.5684, 0.0677], ["O", 0.5182, 0.6445, 0.6061], ["Mg", 0.8219, 0.4878, 0.5103], ["O", 0.5174, 0.2656, 0.7035], ["Al", 0.0547, 0.8691, 0.1882], ["Al", 0.2679, 0.7334, 0.7891], ["Al", 0.4801, 0.005, 0.8814], ["O", 0.2873, 0.2343, 0.5714], ["O", 0.5805, 0.5346, 0.1447], ["O", 0.9476, 0.622, 0.8102], ["O", 0.9944, 0.5053, 0.2288], ["Mg", 0.887, 0.4524, 0.8352], ["O", 0.4174, 0.0284, 0.538], ["O", 0.4505, 0.1154, 0.9831], ["O", 0.9685, 0.0445, 0.4681], ["Al", 0.3162, 0.5032, 0.2898], ["Mg", 0.2833, 0.1086, 0.9641], ["O", 0.3819, 0.3724, 0.2145], ["Al", 0.4605, 0.2663, 0.2826], ["Mg", 0.898, 0.3305, 0.2866], ["O", 0.0974, 0.6072, 0.0227], ["O", 0.9289, 0.6028, 0.431], ["Mg", 0.5202, 0.359, 0.5619], ["Mg", 0.7913, 0.0728, 0.0983], ["O", 0.2269, 0.3943, 0.3724], ["Mg", 0.377, 0.5091, 0.7516], ["O", 0.5194, 0.3376, 0.9922], ["O", 0.559, 0.3109, 0.3922], ["O", 0.2353, 0.2363, 0.8428], ["O", 0.5874, 0.0134, 0.775], ["O", 0.361, 0.1737, 0.3351], ["O", 0.761, 0.6584, 0.2241], ["O", 0.4512, 0.5579, 0.3499], ["O", 0.035, 0.8614, 0.0148], ["Al", 0.5513, 0.2052, 0.043], ["Al", 0.2896, 0.0665, 0.2522], ["Al", 0.8811, 0.7061, 0.7056], ["O", 0.2388, 0.6126, 0.7131], ["Mg", 0.0724, 0.4906, 0.4045], ["O", 0.9882, 0.0014, 0.7509], ["O", 0.7926, 0.9805, 0.9433], ["Mg", 0.9701, 0.7092, 0.9651], ["O", 0.7562, 0.3389, 0.8348], ["O", 0.374, 0.4541, 0.5762], ["O", 0.8928, 0.4257, 0.6599], ["O", 0.5471, 0.9039, 0.9791], ["O", 0.9602, 0.7553, 0.2027], ["Al", 0.8141, 0.7788, 0.154], ["Al", 0.1004, 0.9752, 0.4572], ["O", 0.1626, 0.9443, 0.5969], ["Mg", 0.3704, 0.1976, 0.7356], ["Al", 0.2469, 0.5817, 0.9973], ["Mg", 0.1111, 0.6354, 0.1977], ["Mg", 0.9499, 0.0088, 0.9256], ["Mg", 0.6029, 0.4587, 0.3078]]}, "run_times": ["r²SCAN and HSE06 on the channel in our DFT code, 2 runs (3 to 12 atoms): 8 to 30 s each on 16 vCPUs (AMD EPYC, Intel Xeon).", "melt, quench and vibrations of the glass with PET-MAD, 6 runs (132 atoms): 1,480 to 3,333 s each on 4 vCPUs (AMD EPYC, Intel Xeon).", "r²SCAN relaxation of the glass in our DFT code, 6 runs (132 atoms): 103 to 296 s each on 16 vCPUs (AMD EPYC).", "levels of the glass in our DFT code, once with HSE06 and twice with dielectric-dependent PBE0, 6 runs (132 atoms): 271 to 443 s each on 16 vCPUs (AMD EPYC).", "melt and quench of the film with PET-MAD, 16 runs (155 atoms): 2,309 to 3,369 s each on 4 vCPUs (AMD EPYC).", "relaxation of the sheet on the film with PET-MAD and D3, 16 runs (191 atoms): 580 to 854 s each on 4 vCPUs (AMD EPYC).", "r²SCAN+rVV10 relaxation of the stack in our DFT code, 16 runs (191 atoms): 63 to 221 s each on 16 vCPUs (AMD EPYC, Intel Xeon)."]}